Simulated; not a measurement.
{"formula": "LiPbGdSe3", "space_group": "C2/m", "property": "refractive index and optical absorption", "method": {"name": "r²SCAN+rVV10 by independent particles, moved to HSE06's gap, without excitons, local fields, phonons or spin–orbit coupling", "program": "dft", "known_error": "We have no test on magnets, and in our tests on 54 other crystals with direct gaps over 1.2 eV, it missed the refractive index measured below the gap by 3% on average."}, "notes": ["In a magnet one shift for all transitions is crude, and those within an ion's own shell, which colour many such crystals, are missing. If p, d or f levels of Pb form a band edge, spin–orbit coupling mixes them, which can brighten a weak or forbidden transition, though not one that parity forbids, and can shrink the spread between polarisations. r²SCAN+rVV10 misplaces the f levels of Gd, so the transitions from or to them are unreliable.", "The onsets share the error of HSE06's gap. In our tests on 56 compounds of Tl, Pb or Bi, HSE06 without spin–orbit coupling missed the measured gap by 0.5 eV on average, and was usually too wide.", "The remaining notes are on the crystal's structure and ground state.", "Without spin–orbit coupling, the gap in r²SCAN+rVV10 of a compound of Pb, Bi or Po can be far wider than the real one, as it is in PbTe and Bi₂Te₃.", "With spin–orbit coupling a gap in r²SCAN+rVV10 is usually too narrow, so it needn't be nearer the real one than the gap without.", "r²SCAN+rVV10 can choose the wrong magnetic order, or give one to a crystal that really has none."], "caution": "Some of these results are doubtful; see the notes after them.", "values": {"refractive_index_at_long_wavelengths": 2.91, "electronic_permittivity": 8.45, "refractive_index_at_589_nm": 3.32, "refractive_index_at_589_nm_by_polarisation": {"at 5° from c": 3.08, "along b": 3.37, "nearly perpendicular to the bc plane": 3.51}, "birefringence_at_long_wavelengths": 0.194, "birefringence_at_589_nm": 0.421, "abbe_number": null, "onset_of_direct_absorption_at_1_per_μm_eV": 2.44, "onset_above_band_gap_eV": 0.41, "onset_of_direct_absorption_at_10_per_μm_eV": 2.88, "direct_absorption_at_589_nm_per_μm": 0.32, "efficiency_of_an_ideal_solar_cell_0.5_μm_thick_by_direct_absorption_percent": 14.5}, "structure": {"cell": {"a": 17.71, "b": 4.093, "c": 8.638, "beta": 104.02}, "sites": [["Li", "4i", -0.0005, 0, 0.6968], ["Pb", "4i", 0.3675, 0, 0.937], ["Gd", "4i", 0.3342, 0, 0.4096], ["Se", "2a", 0, 0, 0], ["Se", "2d", 0, 0.5, 0.5], ["Se", "4i", 0.1666, 0, 0.3553], ["Se", "4i", 0.1754, 0, 0.8232]], "relaxed_in": "r²SCAN+rVV10", "starting_structure": "a calculated one from the Open Quantum Materials Database"}, "ground_state": {"method": "r²SCAN+rVV10", "program": "dft", "energy_above_hull_meV_per_atom": 41, "magnetic_order": "antiferromagnetic"}, "notes_on_the_results": {"notes": ["Every transition is moved up by 0.30 eV, which makes the least direct gap 2.03 eV, as in HSE06. That is also its band gap.", "The transition across r²SCAN+rVV10's least direct gap is weak: its Kane energy 2|p|²/m is 0.07 eV, as a mean over polarisations. The first transition at that point whose mean Kane energy is 1 eV or more lies 0.06 eV higher.", "Direct absorption that is under 1 per μm, but can still matter in a thick piece, begins at the least direct gap of 2.03 eV.", "Some polarisation reaches 1 per μm at 2.11 eV, and at 2.67 eV all of them do, a spread of 0.56 eV. The first polarisation lies at 3° from a and the last at 4° from c, 83° apart.", "Up to 9 eV, the mean ε₂, smoothed by 0.1 eV, has a peak of 17 at 3.9 eV.", "Light of 589 nm lies above the direct gap, so the index there is the real part of a complex one, which we haven't tested and which can change fast with the wavelength. The mean index rises by 0.4295 from 656 to 486 nm, for an Abbe number of 5.4, which doesn't count, since the crystal absorbs at or near those wavelengths.", "Sunlight (AM1.5G) offers 14.0 mA/cm² above the band gap of 2.03 eV, of which a film 500 nm thick on a mirror, with no reflection at its front, absorbs 9.2. With only the radiative loss of a perfect absorber with that gap, a film's efficiency would be 14.5%.", "Spin–orbit coupling, which is left out, narrows the band gap by an estimated 0.22 eV, and may move the onsets by as much. The absorption at 589 nm could then be much stronger.", "The remaining notes are on the crystal's structure and ground state.", "The ground state's band edges weren't searched for again with spin–orbit coupling, so its gap with that may be too wide."]}, "run_times": {"this_property": ["HSE06 single point with band energies (24 atoms, 15 k-points, bands at 7 k-points, spin-polarised): 72 s on 32 vCPUs (Intel Xeon).", "PBEsol+U single point (24 atoms, 12 k-points, spin-polarised): 15 s on 4 vCPUs (Intel Xeon).", "HSE06 single point (24 atoms, 15 k-points, spin-polarised): 51 s on 16 vCPUs (Intel Xeon).", "r²SCAN+rVV10 single point with independent-particle optics (24 atoms, 80 k-points, 40-point k-mesh for the optics, 324 bands, k·p interpolation between the k-points, spin-polarised): 4.7 min on 16 vCPUs (Intel Xeon).", "r²SCAN+rVV10 single point with independent-particle optics (24 atoms, 80 k-points, 1 k-point for the optics, 90 empty bands, spin-polarised): 2.1 min on 16 vCPUs (Intel Xeon).", "Together these used 2.7 vCPU-hours."]}}